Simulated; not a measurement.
{"formula": "Rb2CoSe2", "space_group": "Ibam", "property": "altermagnetism and spin splitting", "method": {"name": "r²SCAN+rVV10", "program": "dft", "known_error": "Its classing of a given order agreed with a second analysis for all 137 antiferromagnets in our tests, so it is as sure as the calculated order and structure."}, "notes": ["The remaining notes are on the crystal's structure and ground state.", "Without a U, the gap in r²SCAN+rVV10 of a compound with moments on an open d shell can be several times too narrow.", "r²SCAN+rVV10 can choose the wrong magnetic order, or give one to a crystal that really has none."], "structure": {"cell": {"a": 7.102, "b": 13.575, "c": 6.419}, "sites": [["Rb", "8j", 0.166, 0.3538, 0], ["Co", "4a", 0, 0, 0.25], ["Se", "8j", 0.1782, 0.099, 0]], "relaxed_in": "r²SCAN+rVV10", "starting_structure": "a calculated one from the Materials Project"}, "values": {"is_altermagnet": false, "largest_spin_moment_within_a_sphere_μB": 2.3}, "ground_state": {"method": "r²SCAN+rVV10", "program": "dft", "energy_above_hull_meV_per_atom": 0, "magnetic_order": "antiferromagnetic"}, "notes_on_the_results": {"notes": ["In the calculated order, spins are opposed in all of the Co–Co pairs at 3.21 Å. The real crystal's pattern can be another.", "It isn't an altermagnet, since an inversion takes one spin's atoms to the other's, which makes the two spins' bands the same at every k-point. None of the orders that were searched is one."]}}